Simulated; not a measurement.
{"formula": "BaSr2MoN4", "space_group": "Pmn2_1", "property": "electric field gradients and quadrupole couplings", "method": {"name": "r²SCAN", "program": "dft", "known_error": "In our tests on 74 crystals, 83 quadrupole couplings of various elements lay typically 10% from the measured ones, and within 25% four times in five, though small ones can be far off."}, "notes": ["The gradients are for atoms at rest. Vzz is the tensor's principal value of largest size. A coupling is the size of eQVzz/h, for the isotope's tabulated quadrupole moment Q (Stone, IAEA, INDC(NDS)-0833, 2021). A site's number counts its element's sites in the structure's order.", "The remaining notes are on the crystal's structure and ground state.", "The gap in r²SCAN is typically 20 to 30% too narrow, by our tests."], "caution": "Some of these results are doubtful; see the notes after them.", "values": {"sites": {"Ba": {"Vzz_1e21_V_per_m2": -5.76, "asymmetry": 0.86, "isotope": "137Ba", "quadrupole_coupling_size_MHz": 32.9, "highest_NQR_line_MHz": 18.3}, "Sr": {"Vzz_1e21_V_per_m2": 4.05, "asymmetry": 0.25, "isotope": "87Sr", "quadrupole_coupling_size_MHz": 29.9, "highest_NQR_line_MHz": 4.96}, "Mo": {"Vzz_1e21_V_per_m2": 6.61, "asymmetry": 0.33, "isotope": "95Mo", "quadrupole_coupling_size_MHz": 3.52, "highest_NQR_line_MHz": 1.03}, "N1": {"Vzz_1e21_V_per_m2": 1.26, "asymmetry": 0.42, "Vzz_axis": "at 75° to its shortest bond (to Mo)", "isotope": "14N", "quadrupole_coupling_size_MHz": 0.621, "highest_NQR_line_MHz": 0.531}, "N2": {"Vzz_1e21_V_per_m2": 1.02, "asymmetry": 0.6, "Vzz_axis": "at 81° to its shortest bond (to Mo)", "isotope": "14N", "quadrupole_coupling_size_MHz": 0.505, "highest_NQR_line_MHz": 0.455}, "N3": {"Vzz_1e21_V_per_m2": 1.18, "asymmetry": 0.71, "Vzz_axis": "at 79° to its shortest bond (to Mo)", "isotope": "14N", "quadrupole_coupling_size_MHz": 0.584, "highest_NQR_line_MHz": 0.542}}}, "structure": {"cell": {"a": 8.164, "b": 6.76, "c": 5.87}, "sites": [["Ba", "2a", 0, 0.1466, 0], ["Sr", "4b", 0.2439, 0.3244, 0.4931], ["Mo", "2a", 0, 0.8122, 0.4666], ["N", "2a", 0, 0.0862, 0.5237], ["N", "2a", 0, 0.7944, 0.1519], ["N", "4b", 0.1937, 0.6887, 0.5668]], "relaxed_in": "r²SCAN", "starting_structure": "a calculated one from the Alexandria database"}, "ground_state": {"method": "r²SCAN", "program": "dft", "energy_above_hull_meV_per_atom": 80, "magnetic_order": "none"}, "notes_on_the_results": {"notes": ["By Löwdin's projections, N1's p orbital along the axis of Vzz holds 1.37 electrons, and the two across it 1.40 each on average; N2's p orbital along the axis of Vzz holds 1.36 electrons, and the two across it 1.38 each on average; N3's p orbital along the axis of Vzz holds 1.38 electrons, and the two across it 1.39 each on average. These counts move charge from anions to cations, so they compare only between sites with like neighbours, and to about 0.03 electron. In our tests an imbalance of under 0.2 electron followed the gradient poorly.", "Where the asymmetry is near 1, Vzz's sign and axis say little."]}, "run_times": {"this_property": ["r²SCAN single point with electric field gradients (16 atoms, 120 k-points): 31 s on 4 vCPUs (AMD EPYC).", "r²SCAN single point (16 atoms, 120 k-points): 43 s on 4 vCPUs (AMD EPYC).", "Together these used 4.9 vCPU-minutes."]}}